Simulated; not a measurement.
{"material": "amorphous Si₅₀Al₂₄B₁₇Mg₉ oxide", "family": "silicate glasses and oxynitrides", "design": {"base": "Si", "second": "Al", "second_percent": 24, "third": "B", "third_percent": 17, "fourth": "Mg", "fourth_percent": 9, "nitrogen": 0}, "nominal_atomic_percent": {"Al": 8.87, "B": 6.28, "Mg": 3.33, "O": 63.03, "Si": 18.48}, "method": "One cell of this glass, which learned potentials quenched from the melt and DFT then relaxed. One cell's values scatter about the glass's. Springs kept the hot anions from pairing. So fast a quench leaves more disorder than a real glass has, and the composition may really crystallise or unmix. VASP then calculated the cells in r²SCAN+rVV10 at one k-point, without spin. A cell counts as relaxed if no force is over 0.15 eV/Å. A learned potential proposes how the ions follow a strain or a field, and directions in which it slides are pinned. That can leave one cell's modulus a fifth too high. The moduli are Voigt's averages, an upper bound. Neighbours are counted within 1.32 times the cation's usual distance to its three nearest anions, and their means are over the cations. The mean bond length averages each kind of bond's median. The formation energy is from the elements' crystals and molecules, whose runs had their own cutoff and k-meshes, with no correction. The electrons' responses are plain r²SCAN's. The spectrum is of independent electrons on a finer mesh, with the empty bands raised by HSE06's shift. Tauc's line is fitted where α is 30,000 to 200,000 per cm, and no gap is given where it ends well below the cells' lowest transitions. The index is at 633 nm, from ε∞ in a finite field, with that spectrum's dispersion.", "check_against_measurements": {"summary": "Against measurements on dense films and bulk glasses of oxides and oxynitrides, this method's mean error, and its root-mean-square error in a change, were: density 1% low and 5% (45 cases); Young's modulus 18% low and 21% (29 cases); index 1% high and 3% (34 cases); dielectric constant κ 3% low and 37% (76 cases); Tauc gap 13% low and 23% (31 cases, and 1 with no value). Over amorphous materials of all sorts, they were 1% high and 2% for 50 bond lengths, and 1% high and 13% for 53 coordination numbers. No formation energy or thermal conductivity was compared.", "properties": {"density": {"bar": "met", "least_change_taken_as_resolved": "12%"}, "Young's modulus": {"bar": "missed, with an error in a change of 21% (23% among films), against a bar of 11% and 64% for predicting no change", "least_change_taken_as_resolved": "26%"}, "refractive index": {"bar": "missed, with an error in a change of 4.1% among films, against a bar of 3.5% and 19% for predicting no change", "least_change_taken_as_resolved": "7%"}, "dielectric constant κ": {"bar": "missed, with an error in a change of 37% (45% among films), against a bar of 15% and 90% for predicting no change", "least_change_taken_as_resolved": "57%"}, "Tauc gap": {"bar": "missed, with an error in a change of 23%, against a bar of 9% and 39% for predicting no change", "least_change_taken_as_resolved": "26%"}, "mean bond length": {"bar": "missed, with an error in a change of 2.7% among films, against a bar of 2% and 22% for predicting no change", "least_change_taken_as_resolved": "4%"}, "mean coordination number": {"bar": "missed, with an error in a change of 13% (15% among films), against a bar of 10% and 69% for predicting no change", "least_change_taken_as_resolved": "17%"}}}, "atoms_in_the_cell": {"Al": 8, "B": 6, "Mg": 4, "O": 61, "Si": 18}, "density_g_per_cm3": 2.63, "mean_coordination": 4.083, "mean_bond_length_angstrom": 1.695, "formation_energy_ev_per_atom": -2.949, "failures": ["It gave no elastic constants. They came out unstable, which this method's noise can cause."], "structure_from_the_learned_potential": {"cubic_cell_side_angstrom": 10.599, "positions_angstrom": {"Al": [[6.661, 10.288, 8.024], [10.596, 7.54, 5.348], [8.074, 1.63, 2.934], [9.528, 1.019, 8.33], [9.458, 8.435, 0.425], [4.402, 7.986, 7.924], [10.582, 10.324, 5.326], [5.308, 1.569, 3.812]], "B": [[3.328, 6.856, 10.116], [0.397, 9.427, 7.531], [2.642, 2.807, 8.346], [7.527, 0.273, 5.401], [5.4, 6.868, 5.78], [1.633, 3.543, 6.159]], "Mg": [[1.676, 8.655, 1.298], [2.765, 5.611, 7.233], [10.132, 0.744, 1.402], [10.411, 6.01, 1.608]], "O": [[10.134, 4.584, 3.415], [0.658, 8.809, 6.351], [0.087, 9.599, 0.782], [0.343, 8.827, 8.739], [2.173, 7.618, 10.221], [2.717, 4.236, 5.597], [9.161, 2.459, 7.477], [6.596, 2.949, 7.785], [1.883, 3.417, 3.251], [7.819, 8.564, 10.495], [1.355, 1.662, 1.048], [10.147, 1.893, 3.267], [8.639, 2.179, 1.185], [1.412, 6.951, 2.242], [9.211, 7.75, 2.055], [8.279, 3.827, 9.623], [1.539, 0.045, 4.529], [1.183, 6.367, 8.044], [8.257, 4.824, 7.144], [0.594, 3.073, 5.44], [3.438, 9.413, 8.005], [3.956, 6.476, 0.649], [5.718, 2.479, 10.212], [10.099, 8.858, 4.18], [2.594, 1.385, 8.007], [0.078, 0.134, 7.29], [8.094, 0.172, 8.769], [1.339, 6.584, 4.87], [8.879, 0.183, 5.395], [7.794, 5.887, 3.783], [1.716, 3.564, 7.509], [7.83, 3.262, 3.624], [4.479, 3.134, 3.985], [6.694, 10.308, 6.316], [10.321, 6.966, 10.383], [2.234, 3.081, 9.71], [2.919, 8.424, 3.728], [4.203, 7.063, 6.436], [10.431, 1.594, 9.724], [10.586, 3.869, 0.382], [5.129, 0.794, 8.408], [3.265, 0.213, 10.269], [8.175, 7.139, 8.371], [6.165, 1.848, 2.206], [3.821, 6.62, 8.874], [5.458, 4.382, 1.27], [9.14, 6.934, 5.943], [6.499, 6.635, 6.542], [2.652, 10.304, 2.076], [7.413, 8.5, 3.736], [6.939, 1.016, 4.364], [6.136, 6.863, 1.997], [3.345, 5.621, 3.502], [8.548, 4.837, 1.49], [5.455, 6.97, 4.448], [4.038, 3.286, 8.199], [6.305, 6.349, 10.086], [4.183, 0.266, 4.074], [8.663, 10.461, 2.516], [5.983, 8.611, 8.591], [3.838, 2.155, 1.412]], "Si": [[8.849, 8.956, 3.11], [5.355, 2.484, 8.649], [7.094, 7.633, 9.452], [3.189, 4.073, 3.999], [5.335, 2.754, 1.148], [0.363, 3.157, 3.808], [0.814, 7.324, 9.218], [2.289, 6.888, 3.601], [8.934, 3.582, 0.466], [3.511, 0.259, 8.651], [6.731, 7.064, 3.473], [8.059, 6.386, 6.94], [8.486, 4.591, 3.16], [0.868, 2.617, 10.372], [2.827, 0.97, 1.041], [8.121, 3.501, 8.015], [2.83, 10.077, 3.771], [5.499, 5.953, 0.85]]}}, "structure_relaxed_by_dft": {"cubic_cell_side_angstrom": 10.55, "positions_angstrom": {"Al": [[6.622, 10.232, 8.005], [0.014, 7.5, 5.32], [8.042, 1.621, 2.922], [9.492, 1.028, 8.284], [9.405, 8.384, 0.435], [4.362, 7.934, 7.889], [0.008, 10.276, 5.314], [5.313, 1.549, 3.81]], "B": [[3.301, 6.797, 10.073], [0.413, 9.384, 7.507], [2.629, 2.812, 8.312], [7.506, 0.242, 5.39], [5.345, 6.849, 5.742], [1.607, 3.53, 6.135]], "Mg": [[1.673, 8.612, 1.308], [2.739, 5.584, 7.187], [10.073, 0.742, 1.373], [10.367, 5.955, 1.593]], "O": [[10.08, 4.571, 3.377], [0.676, 8.761, 6.327], [0.088, 9.548, 0.781], [0.34, 8.787, 8.713], [2.144, 7.557, 10.179], [2.708, 4.198, 5.571], [9.137, 2.454, 7.407], [6.574, 2.925, 7.716], [1.876, 3.39, 3.224], [7.771, 8.531, 10.459], [1.34, 1.661, 1.056], [10.083, 1.878, 3.238], [8.581, 2.181, 1.164], [1.41, 6.9, 2.23], [9.168, 7.699, 2.059], [8.247, 3.84, 9.544], [1.554, 0.078, 4.528], [1.146, 6.322, 7.988], [8.216, 4.82, 7.063], [0.567, 3.069, 5.409], [3.392, 9.355, 7.969], [3.936, 6.425, 0.655], [5.712, 2.471, 10.159], [10.099, 8.823, 4.146], [2.574, 1.389, 7.967], [0.104, 0.144, 7.261], [8.061, 0.185, 8.73], [1.344, 6.519, 4.861], [8.857, 0.151, 5.379], [7.735, 5.864, 3.783], [1.688, 3.565, 7.488], [7.782, 3.246, 3.619], [4.479, 3.103, 3.973], [6.668, 10.214, 6.298], [10.247, 6.915, 10.335], [2.239, 3.091, 9.685], [2.904, 8.375, 3.727], [4.142, 7.02, 6.395], [10.381, 1.618, 9.678], [10.532, 3.885, 0.403], [5.103, 0.784, 8.369], [3.238, 0.202, 10.224], [8.145, 7.125, 8.323], [6.153, 1.812, 2.199], [3.788, 6.557, 8.826], [5.463, 4.356, 1.293], [9.076, 6.956, 5.887], [6.441, 6.627, 6.517], [2.645, 10.254, 2.083], [7.392, 8.48, 3.747], [6.928, 1.002, 4.361], [6.121, 6.869, 1.971], [3.353, 5.581, 3.48], [8.466, 4.831, 1.474], [5.406, 6.963, 4.413], [4.026, 3.286, 8.154], [6.283, 6.296, 10.026], [4.202, 0.241, 4.078], [8.623, 10.413, 2.49], [5.935, 8.568, 8.566], [3.826, 2.148, 1.407]], "Si": [[8.826, 8.92, 3.105], [5.34, 2.474, 8.598], [7.056, 7.596, 9.411], [3.185, 4.037, 3.979], [5.329, 2.732, 1.147], [0.351, 3.143, 3.778], [0.791, 7.274, 9.174], [2.289, 6.836, 3.587], [8.873, 3.585, 0.446], [3.484, 0.254, 8.607], [6.695, 7.057, 3.455], [8.008, 6.384, 6.887], [8.425, 4.578, 3.143], [0.868, 2.634, 10.34], [2.812, 0.965, 1.045], [8.093, 3.497, 7.937], [2.835, 10.029, 3.771], [5.485, 5.92, 0.852]]}}, "run_times": ["melt and quench on the learned potential PET-MAD-S 1.6 (with VASP's single points, to correct its pressure), 6 runs (97 to 103 atoms): 3,568 to 6,726 s each on 4 vCPUs (AMD EPYC, Intel Xeon).", "r²SCAN+rVV10 relaxation in VASP, 6 runs (97 to 103 atoms): 281 to 824 s each on 16 vCPUs (AMD EPYC).", "r²SCAN response to a field in VASP, 4 runs (97 to 103 atoms): 1,480 to 1,674 s each on 16 vCPUs (AMD EPYC, Intel Xeon).", "r²SCAN response to a field in VASP (again, by damped steps, as the Born charges had missed their sum rule) (103 atoms): 1,852 s on 16 vCPUs (AMD EPYC).", "r²SCAN+rVV10 force constants in VASP, 4 runs (97 to 103 atoms): 469 to 859 s each on 16 vCPUs (AMD EPYC, Intel Xeon).", "r²SCAN+rVV10 elastic constants in VASP, 5 runs (97 to 103 atoms): 669 to 1,261 s each on 16 vCPUs (AMD EPYC, Intel Xeon).", "HSE06 levels in VASP, 4 runs (97 to 103 atoms): 132 to 169 s each on 16 vCPUs (AMD EPYC, Intel Xeon).", "r²SCAN optical spectrum in VASP, 4 runs (97 to 103 atoms): 477 to 687 s each on 16 vCPUs (AMD EPYC, Intel Xeon).", "r²SCAN+rVV10 elastic constants in VASP, with no result: 811 s on 16 vCPUs (AMD EPYC)."]}